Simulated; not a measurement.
{"material": "amorphous Zr₀.₉Er₀.₁O₁.₉₅ on 4H-SiC", "family": "amorphous insulators on GaN and silicon carbide", "design": {"channel": "4H-SiC", "host": "Zr", "guest": "Er", "share": 0.1, "nitrogen": 0}, "what": "one cell of amorphous Zr₀.₉Er₀.₁O₁.₉₅", "formula": "Er4Zr31O68", "method": "Quenched from the melt with the learned potential PET-MAD, which also gave the vibrations, and relaxed with its cell in r²SCAN (our DFT code). The gap with vibrations is from one snapshot, so its difference from the gap at rest is noisy. A gap is at Γ. It passes over one filled level for every 20 anions, and up to as many empty ones that are spread over fewer than ten atoms. The optical permittivity is from r²SCAN in VASP.", "check_against_measurements": {"summary": "Barriers for holes were compared with 18 photoemission values from three groups, mostly of simple oxides on GaN. A change of insulator within one group's values was 0.63 eV off, against 1.03 eV for predicting no change, but among the metal oxides alone it was hardly better than predicting no change. Barriers for electrons failed the same check (1.6 eV off, no better than no change), and oxynitrides, the interface's own dipole and the other properties are unchecked.", "properties": {"barrier for holes": {"bar": "missed, with an error in a change of 0.63 eV, where 0.5 was allowed and predicting no change gives 1.03", "least_change_taken_as_resolved": "0.65 eV"}}, "failed": {"barrier for electrons": "an error in a change of 1.63 eV, against a bar of 0.50 and 1.60 for predicting no change"}}, "known_limit": "Against 12 measured cases on GaN and SiC, ten of this method's conduction edges were within about 0.8 eV, as often high as low. MgO's was about 3 eV too low, and that of an oxide of Al and Ti 1.5 eV too high. So a change in the barrier for electrons between insulators was no better than predicting none. Where our DFT code holds a lanthanide's 4f shell in the core, it uses pslibrary's PAW files with an added f projector. That projector was set by agreement with VASP, so a repeat in VASP isn't wholly independent.", "caveats": ["The learned potential treated Er as Y. DFT has Er with its 4f shell in the core, so the edges leave out any 4f levels.", "By our own rule, a cell is partly crystallised if its cations' strongest Bragg peak is over half a perfect crystal's. Glassy ones have 0.15 to 0.4 of it, and some lie between.", "The hybrid's gaps of these glasses can miss those of real films by about 2 eV either way. Silica's is 9.9 eV against a measured 8.9 (Afanas'ev and Stesmans, 2000), and MgO's barriers on GaN are 2.3 eV for holes and 0.1 for electrons, against a measured 1.2 and 2.8 (Supardan and colleagues, 2019)."], "quench_ps": 13.8, "partly_crystallised": false, "density_g_cm3": 5.55, "optical_permittivity_zz": 4.363, "gap_ev": {"r2scan": 4.29, "hse06": 5.368, "dielectric_dependent_pbe0": 5.938, "dielectric_dependent_pbe0_with_vibrations": 5.699}, "cations": {"Er": {"anions_around": 7.25, "median_bond_angstrom": 2.275}, "Zr": {"anions_around": 6.645, "median_bond_angstrom": 2.126}}, "largest_force_left_ev_angstrom": 0.03, "structure_from_learned_potential": {"lattice_angstrom": [[11.174, 0.0, 0.0], [0.0, 11.174, 0.0], [0.0, 0.0, 11.174]], "sites_fractional": [["Er", 0.3085, 0.9826, 0.8736], ["Zr", 0.4295, 0.3255, 0.4256], ["O", 0.4834, 0.9229, 0.9422], ["O", 0.0428, 0.1463, 0.2475], ["O", 0.0971, 0.3241, 0.071], ["O", 0.2597, 0.3404, 0.8937], ["O", 0.9919, 0.3548, 0.29], ["Zr", 0.0395, 0.7692, 0.9824], ["O", 0.5099, 0.3929, 0.5802], ["O", 0.9601, 0.6786, 0.1288], ["Er", 0.3888, 0.3093, 0.7483], ["O", 0.3519, 0.6873, 0.6441], ["Zr", 0.2071, 0.5558, 0.7758], ["O", 0.7075, 0.1296, 0.8826], ["Zr", 0.8536, 0.0081, 0.9458], ["Zr", 0.9203, 0.2811, 0.1269], ["Zr", 0.1183, 0.046, 0.1028], ["O", 0.8871, 0.9818, 0.3576], ["O", 0.9648, 0.7274, 0.3531], ["O", 0.9729, 0.1316, 0.0291], ["Zr", 0.8828, 0.4484, 0.5373], ["O", 0.8931, 0.5814, 0.6613], ["Zr", 0.1708, 0.313, 0.2369], ["O", 0.1804, 0.8933, 0.0151], ["O", 0.986, 0.3008, 0.5268], ["Zr", 0.5354, 0.8266, 0.3583], ["O", 0.1562, 0.6502, 0.9179], ["O", 0.4965, 0.7339, 0.2065], ["O", 0.4274, 0.9769, 0.7053], ["O", 0.5523, 0.3742, 0.2998], ["O", 0.4961, 0.1658, 0.382], ["Er", 0.7765, 0.7563, 0.763], ["O", 0.7273, 0.3585, 0.4827], ["Zr", 0.943, 0.1506, 0.4036], ["O", 0.7305, 0.0163, 0.1098], ["Zr", 0.589, 0.0051, 0.8034], ["Zr", 0.8884, 0.4712, 0.8277], ["O", 0.0372, 0.5348, 0.4699], ["O", 0.6823, 0.9136, 0.6801], ["O", 0.7073, 0.8911, 0.9078], ["O", 0.1656, 0.5189, 0.2708], ["Zr", 0.0793, 0.256, 0.8874], ["Zr", 0.9863, 0.5554, 0.2733], ["O", 0.8488, 0.7923, 0.5839], ["O", 0.604, 0.9829, 0.4543], ["O", 0.9644, 0.0974, 0.8128], ["Zr", 0.2539, 0.8278, 0.5863], ["O", 0.1973, 0.7166, 0.4494], ["O", 0.7218, 0.8236, 0.3535], ["O", 0.2394, 0.4422, 0.6119], ["O", 0.9393, 0.8632, 0.8618], ["O", 0.3317, 0.3755, 0.1728], ["Zr", 0.459, 0.0551, 0.5378], ["O", 0.7501, 0.7727, 0.1231], ["Zr", 0.6625, 0.2971, 0.6402], ["Zr", 0.6281, 0.1186, 0.2227], ["O", 0.4912, 0.4087, 0.0063], ["O", 0.4443, 0.1711, 0.8832], ["O", 0.1265, 0.6758, 0.6716], ["Zr", 0.3482, 0.2531, 0.035], ["O", 0.3533, 0.2091, 0.5706], ["O", 0.244, 0.332, 0.4055], ["Zr", 0.1625, 0.2735, 0.5646], ["O", 0.8782, 0.0704, 0.5666], ["O", 0.9664, 0.9175, 0.0999], ["O", 0.5834, 0.3514, 0.7953], ["O", 0.5576, 0.7005, 0.4841], ["O", 0.721, 0.4646, 0.9353], ["Zr", 0.2241, 0.5442, 0.4437], ["Zr", 0.004, 0.7129, 0.539], ["Zr", 0.5542, 0.5332, 0.8776], ["O", 0.8294, 0.526, 0.3766], ["O", 0.1553, 0.1919, 0.7228], ["O", 0.4018, 0.523, 0.4097], ["O", 0.6587, 0.5363, 0.1884], ["O", 0.0649, 0.4306, 0.7933], ["O", 0.7297, 0.2812, 0.1156], ["O", 0.3964, 0.5145, 0.7855], ["O", 0.378, 0.9038, 0.4687], ["O", 0.8705, 0.4665, 0.1495], ["O", 0.8769, 0.6379, 0.9062], ["Zr", 0.6252, 0.2743, 0.9676], ["Zr", 0.0466, 0.0332, 0.6631], ["Er", 0.4684, 0.5275, 0.1961], ["Zr", 0.7686, 0.9331, 0.509], ["O", 0.9134, 0.329, 0.9383], ["O", 0.5954, 0.6695, 0.9846], ["O", 0.7892, 0.2084, 0.3093], ["O", 0.0709, 0.8798, 0.5541], ["O", 0.6226, 0.6124, 0.7229], ["O", 0.5895, 0.1377, 0.6508], ["Zr", 0.7728, 0.6028, 0.0636], ["Zr", 0.5926, 0.8549, 0.0721], ["O", 0.1079, 0.1118, 0.5005], ["O", 0.1921, 0.936, 0.7272], ["Zr", 0.8713, 0.8379, 0.2446], ["O", 0.2026, 0.1257, 0.959], ["Zr", 0.728, 0.3995, 0.291], ["Zr", 0.4906, 0.5892, 0.595], ["O", 0.5197, 0.1878, 0.0989], ["O", 0.5383, 0.9594, 0.2176], ["O", 0.2579, 0.155, 0.1723], ["O", 0.8177, 0.3629, 0.6994]]}, "structure_after_r2scan": {"lattice_angstrom": [[11.196, -0.194, 0.273], [-0.194, 10.977, -0.194], [0.273, -0.194, 11.176]], "sites_fractional": [["Er", 0.3063, 0.9751, 0.8816], ["Zr", 0.4199, 0.3185, 0.4242], ["O", 0.4792, 0.9129, 0.9411], ["O", 0.033, 0.153, 0.2501], ["O", 0.0956, 0.3191, 0.0743], ["O", 0.2633, 0.336, 0.8896], ["O", 0.9784, 0.3583, 0.299], ["Zr", 0.0366, 0.7697, 0.985], ["O", 0.5155, 0.3813, 0.5719], ["O", 0.9535, 0.6758, 0.1311], ["Er", 0.4019, 0.2906, 0.7422], ["O", 0.3584, 0.6796, 0.678], ["Zr", 0.2209, 0.5598, 0.7675], ["O", 0.6989, 0.1251, 0.8617], ["Zr", 0.8375, 0.0204, 0.9338], ["Zr", 0.9141, 0.2736, 0.131], ["Zr", 0.1118, 0.0448, 0.1074], ["O", 0.8894, 0.9923, 0.3752], ["O", 0.9839, 0.7407, 0.3548], ["O", 0.9688, 0.1227, 0.0265], ["Zr", 0.8801, 0.4762, 0.5333], ["O", 0.8895, 0.6283, 0.6391], ["Zr", 0.1642, 0.3124, 0.2399], ["O", 0.1811, 0.8888, 0.0162], ["O", 0.9837, 0.3263, 0.5306], ["Zr", 0.5396, 0.8193, 0.362], ["O", 0.1479, 0.6408, 0.9143], ["O", 0.4969, 0.725, 0.2104], ["O", 0.4129, 0.9506, 0.6983], ["O", 0.5573, 0.3511, 0.292], ["O", 0.4834, 0.1533, 0.3734], ["Er", 0.7953, 0.7646, 0.7587], ["O", 0.7361, 0.3635, 0.4768], ["Zr", 0.9269, 0.1797, 0.411], ["O", 0.7222, 0.0253, 0.0904], ["Zr", 0.5763, 0.9908, 0.7971], ["Zr", 0.8993, 0.463, 0.833], ["O", 0.0398, 0.5508, 0.4646], ["O", 0.6744, 0.894, 0.6727], ["O", 0.7018, 0.8862, 0.8974], ["O", 0.1642, 0.5147, 0.265], ["Zr", 0.0865, 0.2506, 0.8881], ["Zr", 0.9889, 0.5596, 0.272], ["O", 0.9079, 0.8745, 0.6188], ["O", 0.6045, 0.9874, 0.4551], ["O", 0.95, 0.1038, 0.8009], ["Zr", 0.2799, 0.824, 0.6079], ["O", 0.2289, 0.7093, 0.4591], ["O", 0.7291, 0.8153, 0.3805], ["O", 0.2518, 0.4491, 0.6022], ["O", 0.9375, 0.8693, 0.8775], ["O", 0.3299, 0.3726, 0.1738], ["Zr", 0.4524, 0.0541, 0.5296], ["O", 0.7515, 0.7803, 0.1323], ["Zr", 0.6813, 0.276, 0.6275], ["Zr", 0.6157, 0.1313, 0.2162], ["O", 0.4923, 0.4043, 0.0041], ["O", 0.4361, 0.1553, 0.8782], ["O", 0.1329, 0.6793, 0.6708], ["Zr", 0.3435, 0.2513, 0.0308], ["O", 0.3419, 0.2053, 0.5662], ["O", 0.2271, 0.3196, 0.4103], ["Zr", 0.1467, 0.2819, 0.5848], ["O", 0.793, 0.1367, 0.5509], ["O", 0.9784, 0.9115, 0.1259], ["O", 0.591, 0.3422, 0.7889], ["O", 0.5399, 0.6897, 0.4861], ["O", 0.7257, 0.4583, 0.9357], ["Zr", 0.2273, 0.5376, 0.4357], ["Zr", 0.0286, 0.7365, 0.5363], ["Zr", 0.5649, 0.5256, 0.8737], ["O", 0.828, 0.5457, 0.375], ["O", 0.1637, 0.1772, 0.7254], ["O", 0.4016, 0.5047, 0.3891], ["O", 0.6605, 0.5386, 0.1968], ["O", 0.0713, 0.4129, 0.7666], ["O", 0.7262, 0.2768, 0.1027], ["O", 0.4092, 0.4995, 0.7836], ["O", 0.3878, 0.8933, 0.4636], ["O", 0.8698, 0.4626, 0.151], ["O", 0.882, 0.6369, 0.9035], ["Zr", 0.6235, 0.2708, 0.9608], ["Zr", 0.0535, 0.0124, 0.6728], ["Er", 0.4718, 0.5186, 0.1958], ["Zr", 0.7638, 0.9492, 0.5154], ["O", 0.9209, 0.3285, 0.9393], ["O", 0.6053, 0.6627, 0.9899], ["O", 0.7864, 0.2117, 0.2896], ["O", 0.1273, 0.8929, 0.5399], ["O", 0.6298, 0.6136, 0.721], ["O", 0.5585, 0.137, 0.6586], ["Zr", 0.774, 0.6042, 0.0679], ["Zr", 0.5967, 0.8524, 0.0684], ["O", 0.0625, 0.1197, 0.523], ["O", 0.1822, 0.9201, 0.7507], ["Zr", 0.8754, 0.839, 0.26], ["O", 0.1985, 0.1208, 0.958], ["Zr", 0.7294, 0.4047, 0.2919], ["Zr", 0.496, 0.5769, 0.6085], ["O", 0.5107, 0.1828, 0.0898], ["O", 0.5496, 0.9541, 0.222], ["O", 0.2533, 0.1526, 0.1719], ["O", 0.8128, 0.3908, 0.6949]]}, "run_times": ["r²SCAN and HSE06 on the channel's crystal in our DFT code (8 atoms): 8 s on 16 vCPUs (Intel Xeon).", "melt, quench and vibrations of the glass with PET-MAD, 6 runs (103 atoms): 2,285 to 2,476 s each on 4 vCPUs (AMD EPYC).", "r²SCAN relaxation of the glass in our DFT code, 6 runs (103 atoms): 302 to 1,000 s each on 16 vCPUs (AMD EPYC, Intel Xeon).", "levels of the glass in our DFT code, once with HSE06 and twice with dielectric-dependent PBE0, 6 runs (103 atoms): 288 to 442 s each on 16 vCPUs (AMD EPYC, Intel Xeon).", "melt and quench of the insulator on the channel with PET-MAD, 10 runs (283 atoms): 792 to 1,653 s each on 16 vCPUs (AMD EPYC, Intel Xeon).", "r²SCAN relaxation of the stack in our DFT code, 10 runs (379 atoms): 238 to 551 s each on 16 vCPUs (AMD EPYC)."]}